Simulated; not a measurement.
{"formula": "CaIn2SnO6", "space_group": "R3", "property": "electric field gradients and quadrupole couplings", "method": {"name": "r²SCAN", "program": "dft", "known_error": "In our tests on 74 crystals, 83 quadrupole couplings of various elements lay typically 10% from the measured ones, and within 25% four times in five, though small ones can be far off."}, "notes": ["The gradients are for atoms at rest. Vzz is the tensor's principal value of largest size. A coupling is the size of eQVzz/h, for the isotope's tabulated quadrupole moment Q (Stone, IAEA, INDC(NDS)-0833, 2021). A site's number counts its element's sites in the structure's order.", "Spin–orbit coupling is left out, which can move the gradients at and beside In and Sn. In our tests it moved some heavy elements' by next to nothing, and Bi's in Bi₂Se₃ by over half.", "The remaining notes are on the crystal's structure and ground state.", "The gap of an oxide of Zn, Cd, In or tetravalent Sn in r²SCAN is often half the real one."], "values": {"sites": {"Ca": {"Vzz_1e21_V_per_m2": 2.27, "asymmetry": 0.0, "isotope": "43Ca", "quadrupole_coupling_size_MHz": 2.24, "highest_NQR_line_MHz": 0.48}, "In1": {"Vzz_1e21_V_per_m2": 6.95, "asymmetry": 0.0, "Vzz_axis": "along c", "isotope": "115In", "quadrupole_coupling_size_MHz": 130, "highest_NQR_line_MHz": 21.6}, "In2": {"Vzz_1e21_V_per_m2": 1.75, "asymmetry": 0.0, "Vzz_axis": "along c", "isotope": "115In", "quadrupole_coupling_size_MHz": 32.7, "highest_NQR_line_MHz": 5.46}, "Sn": {"Vzz_1e21_V_per_m2": 1.8, "asymmetry": 0.0}, "O1": {"Vzz_1e21_V_per_m2": -7.17, "asymmetry": 0.66, "isotope": "17O", "quadrupole_coupling_size_MHz": 4.44, "highest_NQR_line_MHz": 1.24}, "O2": {"Vzz_1e21_V_per_m2": -5.79, "asymmetry": 0.34, "isotope": "17O", "quadrupole_coupling_size_MHz": 3.59, "highest_NQR_line_MHz": 1.05}}}, "structure": {"cell": {"a": 5.53, "c": 14.744}, "sites": [["Ca", "3a", 0, 0, 0], ["In", "3a", 0, 0, 0.2156], ["In", "3a", 0, 0, 0.7206], ["Sn", "3a", 0, 0, 0.5128], ["O", "9b", 0.0118, 0.3579, 0.7827], ["O", "9b", 0.0635, 0.6897, 0.2755]], "relaxed_in": "r²SCAN", "starting_structure": "a calculated one from the Alexandria database"}, "ground_state": {"method": "r²SCAN", "program": "dft", "energy_above_hull_meV_per_atom": 35, "magnetic_order": "none"}, "notes_on_the_results": {"notes": ["By Löwdin's projections, In1's p orbital along the axis of Vzz holds 0.39 electrons, and the two across it 0.40 each on average; In2's p orbital along the axis of Vzz holds 0.39 electrons, and the two across it 0.40 each on average. These counts move charge from anions to cations, so they compare only between sites with like neighbours, and to about 0.03 electron. In our tests an imbalance of under 0.2 electron followed the gradient poorly."]}, "run_times": {"this_property": ["r²SCAN single point with electric field gradients (10 atoms, 7×7×7 k-mesh): 15 s on 4 vCPUs (AMD EPYC).", "r²SCAN single point (10 atoms, 7×7×7 k-mesh): 20 s on 4 vCPUs (AMD EPYC).", "Together these used 2.3 vCPU-minutes."]}}